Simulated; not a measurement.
{"formula": "RbK2GdV2O8", "space_group": "P-3m1", "property": "band gap", "method": {"name": "HSE06, without phonons or spin–orbit coupling", "program": "dft"}, "notes": ["The least direct gap is taken within one spin.", "HSE06 with spin–orbit coupling isn't set up here for magnets.", "The remaining notes are on the crystal's structure and ground state.", "r²SCAN can choose the wrong magnetic order, or give one to a crystal that really has none."], "caution": "The crystal's structure or ground state is in some doubt; see the notes after the results.", "structure": {"cell": {"a": 5.979, "c": 7.655}, "sites": [["Rb", "1a", 0, 0, 0], ["K", "2d", "1/3", "2/3", 0.3111], ["Gd", "1b", 0, 0, 0.5], ["V", "2d", "1/3", "2/3", 0.7579], ["O", "2d", "1/3", "2/3", 0.9732], ["O", "6i", 0.1767, 0.8233, 0.6778]], "relaxed_in": "r²SCAN", "starting_structure": "a measured one from the Crystallography Open Database"}, "values": {"band_gap_eV": 4.95, "gap_type": "indirect", "valence_top_at": "M", "conduction_bottom_at": "Γ", "least_direct_gap_eV": 5.05, "least_direct_gap_at": "Γ", "band_gap_with_spin_orbit_eV": null}, "ground_state": {"method": "r²SCAN", "program": "dft", "energy_above_hull_meV_per_atom": 2, "band_gap_eV": 3.77, "magnetic_order": "ferromagnetic", "kind_of_order_is_decided_in_this_method": false}, "notes_on_the_results": {"notes": ["Both edges belong to the majority spin.", "The remaining notes are on the crystal's structure and ground state.", "The magnetic order is undecided, since the lowest states are too close to rank with confidence.", "The gap depends on the order: in r²SCAN and on the same k-points, another state, with opposed spins and no net moment, has a gap that is 0.05 eV wider."], "on_the_method": {"known_error": "In our tests on 35 oxides of early transition metals to which it gave over 4 eV, HSE06's gap was always wider than the measured one, mostly an edge of absorption, by 1.0 eV on average."}}, "run_times": {"this_property": ["HSE06 single point with band energies (14 atoms, 36 k-points, bands at 3 k-points, spin-polarised): 24 s on 16 vCPUs (AMD EPYC)."]}}